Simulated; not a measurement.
{"kind": "a ferroelectric domain wall's energy and its barrier to moving", "material": "SiC", "phase": "wurtzite (P6₃mc), whose non-polar parent has flat hexagonal layers. That phase is assumed, and needn't be the stable one, nor switch in practice", "condition": "a bulk crystal strained across its polar axis, by +4% in both directions, with c relaxed, as in a film", "wall": "180° wall on (21-30), an IDB* with a kink every 2½ cells, whose step moves those kinks", "method": "Plane-wave PAW DFT at 0 K, with no applied field and no zero-point energy, in our DFT code, whose builds are named with the runs below. The main method is r²SCAN+rVV10, on whose forces the structures were relaxed. The periodic cell has 108 sites and two walls, and is 28 Å long. Its first two vectors are the single domain's, and its third was free, under that domain's own stress, so that the energies are enthalpies. The two domains were joined at a plane and relaxed, from 3 starts. The learned potential PET-MAD then relaxed 15 shaken or shifted copies of one wall, and found no other low form that passed our tests. The step is a climbing elastic band of 7 images, on which one wall moves by 1.05 Å to its next like place, everywhere at once. PET-MAD relaxed 4 starting paths, and DFT 2 of them, with steps that the potential proposed. All that was done again in r²SCAN and PBEsol, each from its own relaxed crystal. The values in LDA and HSE06 are single points on the main method's structures, stretched to each one's own lattice, which tend to agree better than separate relaxations would. VASP 6.6.1 repeated the main method's points, with its own PAW potentials at 600 eV, and a roughly converged run put another spin state of one structure 3.0 eV higher. Our DFT code's energies are on a 4×3×1 k-mesh through Γ, where the relaxations had it shifted, at a cutoff of 390 eV. Its search for lower electronic states was on for each of those points, which were closed shells, without spin. A real wall moves far more easily, by small nuclei and with the help of heat.", "numerical_checks": "In a few early wurtzites and PbTiO₃, VASP's wall energies and barriers on the same structures lay within 3% of these. In 19 walls a search three times as wide changed no energy by over 0.1%, and lowered no barrier by over 3.4 mJ/m² (7%). In short cells of 17 wurtzites and PbTiO₃ the RPA's wall energies lay 3 to 14% over r²SCAN's, and its barriers within 9%. In AgI, CuI and CuBr its energies were 25 to 290% higher, and its barriers up to 41%. In nine fluorites its energies lay within 3%, but for the Pbca wall's, which were about 10 mJ/m² (35 to 71%) lower, and its barriers were up to 54% higher. In longer cells GaN's values moved by under 1%, and the energy and barrier of PbTiO₃'s 90° wall by 1.5 and 11%.", "series": ["The 180° wall on (21-30), an IDB* with a kink every 2½ cells, whose step moves those kinks, in bulk SiC that is strained across its polar axis, changing the biaxial strain"], "lab_check": "No measured barrier or binding energy was found, nor any directly measured wall energy, so those are unchecked. The main method met five of six marks on walls' structure and gap, which were set beforehand. At GaN's (10-10) wall one domain's Ga layers lie 7.5 pm along c from the other's N layers, against a measured 8 ± 1 (7% less), and the wall expands by 4.7 pm, against 0 ± 4, which is the miss (1.7% of the planes' spacing; Labat et al., doi:10.1021/acsnano.5b03857). That plane is lower than (11-20), as is seen. The gap there is unchanged within 0.4%, where luminescence suggests a fall of 0.55% (arXiv:1607.04036). That met its mark only barely, so small changes of a gap shouldn't be trusted. In GaN with 31% Sc, the steps between facing columns are 2% larger for the metals, and 15% smaller for N, than those imaged in a film that its authors modelled at that share (arXiv:2312.08645).", "wall_energy_mJ_per_m2": {"r²SCAN+rVV10": 438.3, "r²SCAN": 423.2, "PBEsol": 427.1, "LDA": 444.6, "HSE06": 438.5, "r²SCAN+rVV10 in VASP": 441.0}, "barrier_to_one_step_mJ_per_m2": {"r²SCAN+rVV10": 329.7, "r²SCAN": 331.6, "PBEsol": 300.0, "LDA": 309.0, "HSE06": 335.2, "r²SCAN+rVV10 in VASP": 331.1}, "agreement": "The methods agree on the sign of the wall's energy, and span 5% of the largest value. The methods agree on the sign of the barrier, and span 11% of the largest value.", "frame": "The wall lies in the xy plane, with the domain A above it and B below, and a step moves it upwards, so that B grows. From the non-polar parent, A's cations are shifted against its anions towards +x, and B's towards −x, and at a 90° wall both towards +z as well. A row is a line of atoms along x.", "in_r²SCAN+rVV10": {"single_domain": {"lattice_Å": {"a": 3.195, "c": 5.013}, "tensile_stress_GPa": {"a": 21.3, "c": 0.0}, "change_of_polarisation_as_the_wall_passes_by_Berry_phases_µC_per_cm2": 353.5}, "expansion_across_the_wall_pm": 4, "offset_of_A's_cation_lattice_from_B's_along_x_and_y_pm": [73, 0], "rows_across_the_wall": {"columns": "element, height above the wall (Å), shift along x (Å) from the middle of its three anions in the basal plane and the two along c", "rows": ["Si -6.6 -0.604", "Si -5.9 -0.604", "Si -5.6 -0.604", "Si -4.9 -0.603", "Si -4.5 -0.606", "Si -3.8 -0.605", "Si -3.5 -0.607", "Si -2.8 -0.607", "Si -2.4 -0.609", "Si -1.7 -0.611", "Si -1.4 -0.505", "Si -0.7 -0.506", "Si -0.3 -0.507", "Si 0.3 0.507", "Si 0.7 0.506", "Si 1.4 0.505", "Si 1.7 0.611", "Si 2.4 0.610", "Si 2.8 0.607", "Si 3.5 0.607", "Si 3.8 0.605", "Si 4.5 0.606", "Si 4.9 0.603", "Si 5.6 0.604", "Si 5.9 0.604", "Si 6.6 0.604", "Si 7.0 0.604"]}, "bonds_and_charges": {"about": "An ion's neighbours are the counter-ions within 1.27 times the mean of its three shortest bonds.", "in_a_domain": {"Si": {"ions_by_number_of_neighbours": {"4": 2}, "shortest_mean_longest_bond_Å": [1.902, 1.931, 1.941], "least_and_most_Bader_charge": [2.82, 2.82]}, "C": {"least_and_most_Bader_charge": [-2.82, -2.82]}}, "within_2.9_Å_of_the_wall": {"Si": {"ions_by_number_of_neighbours": {"4": 12}, "shortest_mean_longest_bond_Å": [1.891, 1.925, 1.951], "least_and_most_Bader_charge": [2.82, 2.84]}, "C": {"least_and_most_Bader_charge": [-2.84, -2.82]}}, "the_same_at_the_top_of_the_step": {"Si": {"ions_by_number_of_neighbours": {"4": 11}, "shortest_mean_longest_bond_Å": [1.885, 1.933, 2.419], "least_and_most_Bader_charge": [2.63, 2.86]}, "C": {"least_and_most_Bader_charge": [-2.84, -2.69]}}}, "step": {"wall's_area_in_the_cell_Å2": 42.4, "images'_energies_meV": [0, 392, 875, 548, 875, 526, 89, 0, 0], "share_of_the_step's_dipole_by_formal_charges": [0.0, 0.12, 0.3, 0.5, 0.7, 0.85, 0.95, 1.0, 1.0], "furthest_move": "Si, by 0.72 Å", "order": "The cell's 2 moving rows go one after another.", "field_that_would_tilt_every_image_below_the_start_to_first_order_MV_per_cm": 33.0}}, "in_r²SCAN": {"lattice_Å": {"a": 3.198, "c": 5.018}, "tensile_stress_GPa": {"a": 21.2, "c": 0.0}, "change_of_polarisation_as_the_wall_passes_by_Berry_phases_µC_per_cm2": 353.0}, "in_PBEsol": {"lattice_Å": {"a": 3.199, "c": 5.009}, "tensile_stress_GPa": {"a": 20.3, "c": 0.0}, "change_of_polarisation_as_the_wall_passes_by_Berry_phases_µC_per_cm2": 351.0}, "band_edges": {"about": "On the k-mesh, with the potentials lined up in the middles of the domains.", "r²SCAN+rVV10": {"gap_of_a_single_domain_eV": 2.74, "gap_of_the_cell_with_walls_eV": 2.639, "shifts_of_its_valence_and_conduction_edges_eV": [0.08, -0.02]}, "HSE06": {"gap_of_a_single_domain_eV": 3.303, "gap_of_the_cell_with_walls_eV": 3.204, "shifts_of_its_valence_and_conduction_edges_eV": [0.09, -0.01]}}, "structure_in_r²SCAN+rVV10": {"about": "The atoms within 5.5 Å of the plane where the domains were joined, in Å.", "cell": [[5.013, 0.0, 0.0], [0.0, 8.454, 0.0], [0.0, 3.024, 28.323]], "atoms": ["Si -0.365 -0.001 -4.899", "C 2.745 -0.001 -4.900", "Si 2.140 1.811 -4.554", "C 0.238 1.811 -4.552", "Si -0.366 5.434 -3.856", "C 2.744 5.432 -3.855", "Si 2.139 7.242 -3.510", "C 0.238 7.245 -3.505", "Si -0.367 2.413 -2.805", "C 2.749 2.419 -2.809", "Si 2.138 4.225 -2.458", "C 0.242 4.222 -2.461", "Si -0.369 7.855 -1.757", "C 2.752 7.848 -1.765", "Si 2.145 1.194 -1.447", "C 0.236 1.196 -1.444", "Si -0.363 4.862 -0.740", "C 2.746 4.848 -0.743", "Si 2.143 6.626 -0.397", "C 0.240 6.640 -0.396", "Si 0.356 1.827 0.399", "C 2.260 1.813 0.398", "Si 2.863 3.592 0.741", "C -0.246 3.605 0.745", "Si 0.355 7.259 1.449", "C 2.263 7.257 1.446", "Si 2.869 0.598 1.759", "C -0.253 0.606 1.767", "Si 0.362 4.228 2.460", "C 2.257 4.231 2.462", "Si 2.867 6.041 2.806", "C -0.250 6.035 2.811", "Si 0.360 1.211 3.511", "C 2.262 1.209 3.507", "Si 2.865 3.019 3.858", "C -0.245 3.021 3.857", "Si 0.360 6.643 4.556", "C 2.262 6.643 4.553", "Si 2.865 8.455 4.901", "C -0.245 8.454 4.902"]}, "run_times": ["r²SCAN+rVV10 relaxation of the unit cell in our DFT code, with starts or steps proposed by the learned potential PET-MAD, and its Berry phases, 2 runs (4 atoms): 21 to 42 s each on 8 vCPUs (AMD EPYC).", "r²SCAN+rVV10 relaxations and elastic bands of a clean wall in our DFT code, with starts or steps proposed by the learned potential PET-MAD (108 atoms): 1,117 s on 16 vCPUs (AMD EPYC).", "r²SCAN+rVV10 single points in our DFT code, with a search for lower electronic states (108 atoms): 45 s on 16 vCPUs (AMD EPYC).", "LDA relaxation of the unit cell in our DFT code, with starts or steps proposed by the learned potential PET-MAD, and its Berry phases, 2 runs (4 atoms): 16 to 21 s each on 8 vCPUs (AMD EPYC).", "LDA single points in our DFT code, with a search for lower electronic states (108 atoms): 34 s on 16 vCPUs (AMD EPYC).", "HSE06 relaxation of the unit cell in our DFT code, with starts or steps proposed by the learned potential PET-MAD, 2 runs (4 atoms): 16 to 30 s each on 8 vCPUs (AMD EPYC).", "HSE06 single points in our DFT code, with a search for lower electronic states (108 atoms): 25 s on one H200.", "r²SCAN relaxation of the unit cell in our DFT code, with starts or steps proposed by the learned potential PET-MAD, and its Berry phases, 2 runs (4 atoms): 21 to 25 s each on 8 vCPUs (AMD EPYC).", "r²SCAN relaxations and elastic bands of a clean wall in our DFT code, with starts or steps proposed by the learned potential PET-MAD (108 atoms): 489 s on 16 vCPUs (AMD EPYC).", "r²SCAN single points in our DFT code, with a search for lower electronic states (108 atoms): 41 s on 16 vCPUs (AMD EPYC).", "PBEsol relaxation of the unit cell in our DFT code, with starts or steps proposed by the learned potential PET-MAD, and its Berry phases, 2 runs (4 atoms): 19 to 31 s each on 8 vCPUs (AMD EPYC).", "PBEsol relaxations and elastic bands of a clean wall in our DFT code, with starts or steps proposed by the learned potential PET-MAD (108 atoms): 681 s on 16 vCPUs (AMD EPYC).", "PBEsol single points in our DFT code, with a search for lower electronic states (108 atoms): 43 s on 16 vCPUs (AMD EPYC)."]}